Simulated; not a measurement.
{"series": "SiCl3OH* → SiCl3* + OH* on tetragonal WSi₂(112)", "what_changes": "the layer that covers the face", "about": "These values are gathered from the members' own records, and the series may have further members that aren't given here. A pair of members is compared in the methods that have both. The methods disagree on it if two put it in opposite orders, each by more than any stated margin, and it's otherwise too close to tell if one is within that margin. Signs are counted likewise. A percentage is null where the mean size is within the margin. Agreement between methods doesn't show that they're right.", "quantities": [{"quantity": "the top above the free molecule, in eV", "methods_and_checks": ["Plane-wave PAW DFT. rev-vdW-DF2 made the structures and vibrations, from starts that learned potentials proposed, and r²SCAN+rVV10, optB88-vdW and RPBE are single points on those structures. optB88-vdW is close kin to rev-vdW-DF2, so their agreement shows little. RPBE has no dispersion, so it binds large fragments too weakly, to the slab and to each other. A star marks what is adsorbed. Energies are electronic, with no zero-point energy unless they say so. PET-MAD ran with D3 dispersion. A covered cell keeps its whole layer, and no barrier to getting through that is counted. Against 15 barriers of small molecules on Ru, Rh, Ir and NiAl, derived from measurements (three are those of functionals that match molecular beams, one of them RPBE), the mean absolute error was 0.41 eV (46% of the mean size) in rev-vdW-DF2, 0.50 (55%) in r²SCAN+rVV10, 0.35 (39%) in optB88-vdW and 0.16 (18%) in RPBE. On average rev-vdW-DF2 put the 7 from the gas 0.56 eV (77%) too low, the 5 splittings on the surface 0.29 eV (31%) too low and the 3 recombinations 0.28 eV (22%) too high. In rev-vdW-DF2, 29 differences between them of over 0.2 eV (0.87 on average) were 58% off, and 86% had the right sign. So rev-vdW-DF2 missed our pass mark (0.2 eV and 25%, with differences under 50% off and 85% right in sign). RPBE met it. Trends between faces are barely tested. No measured case had a halogen, a precursor or a large ligand, or was on Mo or a silicide. That check is of clean faces. Among spectators only two values were checked, water's binding among O on Ru and CO's barrier to burning among O on Rh (with 0.44 of a layer, against the measured 0.5), and the mean absolute error was 0.18 eV (20% of the mean size) in rev-vdW-DF2, 0.33 (37%) in r²SCAN+rVV10, 0.18 (21%) in optB88-vdW and 0.27 (30%) in RPBE. These are too few for a pass."], "members": [{"member": "none", "note": "The saddle's mode hardly changes the reacting O–Si distance, so it's mainly another motion, such as a turn, a slide or an approach to the slab.", "rev-vdW-DF2": 0.09, "r²SCAN+rVV10": 0.21, "optB88-vdW": 0.0, "RPBE": 0.93}, {"member": "O*, 16 in the cell, or 12.9 a nm²", "note": "On the lowest proposed path DFT couldn't converge this step's saddle, so the barrier is only an estimate, which may be too high or too low. Its own record lists doubts.", "rev-vdW-DF2": 0.73, "r²SCAN+rVV10": 0.74, "optB88-vdW": 0.47, "RPBE": 1.79}], "agreement": {"margin": 0.05, "all methods but RPBE": {"on_each_member's_sign": {"agree": 1, "disagree": 0, "too_close_to_tell": 1}, "on_each_pair's_order": {"agree": 1, "disagree": 0}}, "all methods": {"on_each_member's_sign": {"agree": 1, "disagree": 0, "too_close_to_tell": 1}, "on_each_pair's_order": {"agree": 1, "disagree": 0}}, "r²SCAN+rVV10 against rev-vdW-DF2": {"on_each_member's_sign": {"agree": 2, "disagree": 0}, "on_each_pair's_order": {"agree": 1, "disagree": 0}, "mean_difference": 0.065, "mean_absolute_difference_as_percent_of_the_mean_size": 15.9, "mean_absolute_difference_in_changes_between_members_as_percent_of_their_mean_size": 17.2}, "optB88-vdW against rev-vdW-DF2": {"on_each_member's_sign": {"agree": 1, "disagree": 0, "too_close_to_tell": 1}, "on_each_pair's_order": {"agree": 1, "disagree": 0}, "mean_difference": -0.175, "mean_absolute_difference_as_percent_of_the_mean_size": 42.7, "mean_absolute_difference_in_changes_between_members_as_percent_of_their_mean_size": 26.6}, "RPBE against rev-vdW-DF2": {"on_each_member's_sign": {"agree": 2, "disagree": 0}, "on_each_pair's_order": {"agree": 1, "disagree": 0}, "mean_difference": 0.95, "mean_absolute_difference_as_percent_of_the_mean_size": 231.7, "mean_absolute_difference_in_changes_between_members_as_percent_of_their_mean_size": 34.4}}}]}